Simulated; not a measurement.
{"formula": "TaFe2Ir", "space_group": "P4/mmm", "property": "magnetocrystalline anisotropy and orbital moments", "method": {"name": "r²SCAN with spin–orbit coupling, in the projected form, by second variation, summed by tetrahedra, without the spins' canting", "program": "dft", "known_error": "On 20 ferromagnetic metals in our tests, given their measured structures and orders, it had the measured easy direction for 16 and the anisotropy constant within a factor of two for 10, but another order can reverse its sign. r²SCAN has no unique form for spins that can tilt. On 60 random magnets with small cells, in the DFT code but with smearing, older PAW data and coarser k-meshes, the spin–orbit part in its multicollinear form, which we trust less, differed from the projected form's by a median of 21%, and had the other sign for 6."}, "notes": ["In the calculated order, spins are opposed in all of the Fe–Fe pairs at 2.73 Å and in none at 3.66 Å. The real crystal's pattern can be another.", "With so heavy an element, second variation can be a third off a self-consistent result.", "The anisotropy is for 0 K, and includes the dipolar energy. We haven't tested the orbital moments against measurements.", "The remaining notes are on the crystal's structure and ground state.", "r²SCAN puts the magnetic metals Cr, Fe and Co too low in energy beside many of their compounds, so one that has been made can seem unstable, most of all where that element is among its competing phases.", "r²SCAN can give a metal moments that are too large, or that the real one lacks, and can choose the wrong order."], "structure": {"cell": {"a": 3.861, "c": 3.66}, "sites": [["Ta", "1a", 0, 0, 0], ["Fe", "2e", 0, 0.5, 0.5], ["Ir", "1c", 0.5, 0.5, 0]], "relaxed_in": "r²SCAN", "starting_structure": "a calculated one from the Alexandria database"}, "values": {"anisotropy_constant_MJ_per_m3": -15.3, "anisotropy_energy_meV_per_magnetic_atom": -2.6, "easy_plane_at_right_angles_to": "c", "direction_is_clear_of_the_k_point_error": true, "orbital_moments_μB": {"spins along c": {"Fe": 0.052}, "spins along a": {"Fe": 0.095}}}, "ground_state": {"method": "r²SCAN", "program": "dft", "energy_above_hull_meV_per_atom": 101, "magnetic_order": "antiferromagnetic"}, "notes_on_the_results": {"notes": ["Spin–orbit coupling is added to the collinear state by second variation. In r²SCAN the spin moments within atomic spheres are Fe ±2.37 μB.", "The spins lie in the plane at right angles to c. Along c they cost 2.61 meV per magnetic atom more, so K = −15.30 MJ/m³, to within about 0.39 from the k-points and how they are summed.", "In meV per magnetic atom, the energy along a less that along c is made of −2.65 from spin–orbit coupling in second variation with smearing, +0.01 from removing the smearing and +0.03 from the dipolar fields between the atoms (without a sample's shape). Half the change in each element's spin–orbit energy is Ta −0.70, Fe −0.63, Ir −1.43. That splits what two elements cause together equally between them, and would add up to the first part if second order were exact.", "Orbital moments are means over a site's atoms, projected on orthogonalised (Löwdin) atomic orbitals, in second variation, and positive where parallel to the atom's spin.", "The dipolar part is summed over the spin density of the run without spin–orbit coupling. It leaves out each atom's field on itself, taking an atom to be all the points that lie nearest to it.", "In its projected form, r²SCAN sees the spin density only along the direction that is being tested, so a tilt of the spins away from that direction has no exchange field. Symmetry lets the spins cant when they lie along some of these directions. The projected form leaves out the energy of that canting, which can exceed the whole anisotropy, and reverse its sign.", "The finest k-mesh has 5,488 points. The directions' energies are summed on it by tetrahedra, which have no smearing but converge more slowly with the k-mesh. The density, the spin and orbital moments and the elements' shares have a Gaussian smearing of 0.1 eV. The PAW data and the cutoff, of 627 eV, are the defaults of the DFT code."]}, "run_times": {"this_property": ["r²SCAN single point (4 atoms, 686 k-points, spin-polarised): 18 s on 4 vCPUs (Intel Xeon).", "NumPy and SciPy, dipolar sum over the spin density: 2 s on 4 vCPUs (Intel Xeon).", "r²SCAN single point with force-theorem magnetic anisotropy, continued from the converged state (4 atoms, 686 k-points, 5,488-point k-mesh for the non-self-consistent bands, spin-polarised): 3.0 min on 4 vCPUs (Intel Xeon).", "Together these used 13 vCPU-minutes."]}}